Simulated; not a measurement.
{"material": "amorphous Zn₃₁Al₃₀In₂₆Ga₁₃ oxide", "nominal_atomic_percent": {"Al": 12.79, "Ga": 5.54, "In": 11.09, "O": 57.36, "Zn": 13.22}, "how_its_cells_were_made": "The learned potential PET-MAD-S 1.6 cooled 6 melts of about 100 atoms (starting temperature 3100 to 4000 K) at 69 to 250 K/ps, with its pressure corrected to DFT's, to 45% of their starting temperature, and then to 300 K in a few ps. VASP, in r²SCAN+rVV10 without spin, then relaxed each glass's atoms and volume at 0 K. Springs kept the hot anions from pairing. So fast a quench leaves more disorder than a real glass has, and the composition may really crystallise or unmix.", "cell": "Number 5 of 6. One cell's values scatter about the glass's.", "atoms_in_the_cell": {"Al": 13, "Ga": 6, "In": 11, "O": 58, "Zn": 13}, "structure": {"method": "A learned potential's quench, last relaxed in r²SCAN+rVV10 by our DFT code.", "cubic_cell_side_angstrom": 10.705, "positions_angstrom": {"Al": [[1.64, 8.03, 6.46], [1.87, 1.25, 10.46], [10.45, 2.37, 5.06], [2.63, 5.21, 6.87], [6.82, 9.46, 2.77], [7.69, 3.4, 5.71], [4.68, 8.74, 0.42], [1.99, 3.63, 4.3], [2.39, 1.49, 2.59], [8.66, 9.11, 0.39], [3.84, 6.27, 4.62], [7.06, 6.42, 0.16], [4.42, 2.28, 10.61]], "Ga": [[3.64, 4.64, 1.86], [6.32, 9.41, 8.75], [2.06, 7.35, 1.98], [6.58, 1.65, 7.85], [0.68, 9.06, 9.61], [3.52, 2.22, 7.76]], "In": [[10.07, 5.54, 5.9], [5.16, 0.77, 5.5], [6.29, 8.33, 5.6], [0.42, 3.21, 7.92], [2.79, 6.73, 9.8], [5.84, 5.85, 7.78], [9.03, 8.25, 7.17], [6.69, 5.83, 3.6], [10.22, 3.04, 0.38], [3.03, 9.56, 3.99], [10.35, 0.19, 2.09]], "O": [[4.66, 5.44, 3.16], [10.3, 9.7, 0.32], [2.71, 3.31, 2.74], [3.02, 4.73, 5.13], [0.91, 5.38, 7.42], [9.94, 4.25, 9.34], [6.33, 2.11, 1.47], [6.38, 10.56, 7.34], [8.91, 1.62, 1.18], [7.52, 9.96, 10.05], [3.02, 2.3, 9.51], [6.58, 7.93, 3.55], [0.64, 7.17, 10.14], [9.5, 1.34, 3.94], [0.0, 7.56, 5.86], [0.28, 4.13, 4.38], [1.47, 1.94, 4.53], [4.67, 9.48, 5.29], [0.36, 1.82, 9.5], [8.99, 6.25, 7.62], [3.25, 0.55, 7.04], [5.59, 7.31, 0.07], [1.97, 8.26, 8.22], [8.39, 9.07, 5.37], [10.12, 4.73, 1.48], [2.99, 8.26, 0.62], [2.31, 3.38, 7.08], [1.94, 10.38, 9.78], [0.28, 7.56, 2.48], [6.7, 0.28, 3.74], [8.21, 1.98, 8.74], [7.32, 1.72, 5.94], [2.41, 5.75, 1.04], [6.85, 5.16, 9.63], [5.49, 6.34, 5.53], [8.8, 6.19, 4.27], [3.77, 5.6, 8.29], [6.72, 7.88, 7.69], [10.05, 9.56, 8.32], [4.67, 9.41, 9.48], [5.11, 2.42, 6.89], [8.45, 9.54, 2.11], [7.01, 4.33, 7.01], [7.63, 3.75, 3.96], [3.84, 0.91, 3.73], [1.62, 10.51, 2.74], [3.08, 7.53, 3.5], [9.41, 3.52, 6.17], [1.01, 1.78, 1.29], [4.55, 3.94, 0.46], [2.88, 6.89, 6.09], [10.68, 1.45, 6.67], [8.54, 7.38, 0.11], [3.47, 1.25, 1.03], [7.26, 5.43, 1.62], [1.69, 9.5, 5.55], [5.72, 1.73, 9.57], [5.45, 9.69, 1.67]], "Zn": [[9.72, 0.75, 8.4], [8.26, 0.26, 5.1], [3.18, 9.88, 8.37], [8.15, 4.11, 8.6], [7.76, 1.97, 2.87], [10.15, 6.58, 1.0], [9.82, 7.89, 4.03], [10.41, 6.09, 8.9], [5.09, 0.83, 2.24], [6.43, 3.93, 0.84], [9.35, 4.65, 3.16], [1.59, 0.59, 6.06], [7.4, 1.21, 10.59]]}}, "density": {"method": "The volume that VASP's r²SCAN+rVV10 gave after the learned potential's quench.", "known_error": "It was 4% from the measured density (root mean square) in 45 oxide glasses and dense films.", "g_per_cm3": 5.16}, "thermal_conductivity": {"method": "Calculated by the harmonic theory of Allen and Feldman, in r²SCAN+rVV10 without spin, by our plane-wave PAW DFT code. That relaxed the cell's atoms again at its volume, to 0.003 eV/Å, and found its force constants by perturbation theory, at 500 eV and Γ. They were interpolated to 4×4×4 wavevectors, with the long-ranged forces of the Born charges. A mode's diffusivity sums its couplings to the others by the heat flux, and we gave that sum's delta function a Gaussian's standard deviation of 1.1 meV, which is four spacings of the lower half of the modes. The modes have Bose–Einstein statistics, and the structure is frozen at every temperature. Anharmonicity, the long free paths of sound waves, any electrons' heat and a film's interfaces are left out.", "known_error": "It usually reads low, and it failed its check on films. For about 55 bulk oxide glasses at room temperature, it gave a median 0.8 of the measured value, and 0.65 to 1.1 for eight in ten. About a quarter of those were measured as diffusivities, which we multiplied by our own heat capacities. For 19 oxide and nitride films the median was 0.8 too, but that range was 0.5 to 1.6, and it predicted the changes between one laboratory's films no better than assuming none. In–Zn and In–Ga–Zn oxides read 0.45 to 0.75, and no oxide of Hf or Zr could be checked. Other temperatures are nearly unchecked, and the cold values can be much lower still, as Si₃N₄'s was at 100 K.", "at_300_k_w_per_m_k": 0.79, "along_x_y_and_z_at_300_k_w_per_m_k": [0.806, 0.749, 0.816], "by_temperature_w_per_m_k": {"100 K": 0.429, "150 K": 0.572, "200 K": 0.671, "250 K": 0.741, "300 K": 0.79, "400 K": 0.852, "500 K": 0.886, "600 K": 0.906}}, "dielectric_response": {"method": "Perturbation theory in r²SCAN+rVV10 by our DFT code, on a shifted 2×2×2 mesh, with the ions' part from the harmonic modes at Γ. One soft mode can dominate that part in a cell.", "known_error": "These weren't themselves checked against measurements. In 356 oxide cells both constants were a median 2% above those of a method in VASP, whose static constant erred by about 25% against measured oxides. That one was 1.6 to 1.8 times too high for five of nine films with much La or Zr, and only 0.4 to 0.6 of the four highest measured constants, those of Nb₂O₅, SrTa₂O₆, LaLuO₃ and a bismuth borate.", "electronic_dielectric_constant": 3.67, "static_dielectric_constant": 12.0, "mean_born_charges_e": {"Al": 2.78, "Ga": 2.85, "In": 3.17, "O": -1.99, "Zn": 2.09}}, "notes_on_the_results": {"remarks": ["1 of the 6 melts showed Bragg peaks at first, and ended amorphous only when cooled again, faster."]}, "run_times": ["r²SCAN+rVV10 relaxation, perturbation theory with a field and Allen–Feldman sums in our DFT code (101 atoms): 523 s on 16 vCPUs (AMD EPYC)."]}